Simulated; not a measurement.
{"title": "GaCl(g) → GaCl*, on Si(001)-2×1, with its top layer of Ge", "sort": "adsorption of a growth species", "process": "epitaxy on Si from the vapour, or its doping, pretreatment or contamination", "equation": "GaCl(g) → GaCl*", "surface": "Si(001)-2×1, with its top layer of Ge: rows of dimers, eight to a cell. It is clean. In the equation, * marks a group on the surface.", "molecules": ["gallium monochloride"], "series": [{"series": "adsorption of a growth species, as the reaction changes (crystal: Si; face: (001)-2×1; cover: none; top layers: with its top layer of Ge)", "what_changes": "the reaction", "here": "GaCl(g) → GaCl*"}, {"series": "adsorption of a growth species, as the top layers change (reaction: GaCl(g) → GaCl*; crystal: Si; face: (001)-2×1; cover: none)", "what_changes": "the top layers", "here": "with its top layer of Ge"}], "method": {"slab": "The slab has 7 atomic layers, and was built at the bulk's r²SCAN+rVV10 lattice constants. Its lowest two layers are held, as is the underside's ending of H. The top's reconstruction and cover were chosen, and weren't tested against others. For this record DFT relaxed all but the 64 held atoms of the slab's 144 (Ge₁₆Si₉₆H₃₂), in a periodic cell of 15.37 by 15.37 Å at 90° (2.36 nm²) that is 25 Å high.", "dft": "Plane-wave PAW DFT in our DFT code, with a cutoff of 510 eV (around which the plane waves fade out), the single k-point (0.25, 0.25), Gaussian smearing of 0.02 eV and a dipole correction. Each gas is one molecule in a box, at the same cutoff. Structures were converged on r²SCAN+rVV10's own forces, to 0.03 eV/Å unless a doubt says otherwise, by our optimiser, in which a learned potential only chooses the next point. Each energy is then a single point with a search for lower electronic states, magnetic ones included. The values in HSE06-D3(BJ), rev-vdW-DF2 and RPBE are such single points on r²SCAN+rVV10's structures, and not those methods' own minima or saddles. RPBE has no dispersion term, so can put a state that dispersion binds, as it does a large adsorbed molecule, far too high.", "search": "Where a state's sites or forms were searched, that was done with the potential PET-MAD (PET-MAD-S 1.6, learned from r²SCAN without spin), with D3(BJ) added. DFT relaxed the lowest few, and its lowest is given, passing over any that were seen to have split or swapped atoms. A lower form may exist."}, "known_errors": ["This sort of step hasn't been checked against measurements. Where 17 of our saddles' energies from the gas were set against experiments, mostly for small molecules on silicon and metals, r²SCAN+rVV10 was off by 0.38 eV on average (70% of their mean size), and too low in 16. On the same structures the error was 0.30 eV (55%) in rev-vdW-DF2, 0.28 eV (51%) in RPBE.", "On our structures, mostly of non-metals, VASP's single points repeated 133 of r²SCAN+rVV10's barriers to 0.008 eV on average (1% of their mean size), and 159 reaction energies to 0.012 eV (1%). A finer k-mesh moved such values by under 0.01 eV on average (under 1%), and by 0.17 eV at most.", "Energies are electronic ones, extrapolated to no smearing, with no zero-point, thermal or entropy terms and no spin–orbit coupling. They hold for this slab and coverage, and the slab's size wasn't varied for this case."], "values": [{"quantity": "adsorption energy", "definition": "The energy with the molecule in the lowest place that was found, less that of the surface and the molecule apart, so it's negative where it binds. No path from the gas was calculated.", "eV": {"r²SCAN+rVV10": -1.51, "HSE06-D3(BJ)": -1.47, "rev-vdW-DF2": -1.1, "RPBE": -0.53}, "agreement": "The slab's 3 methods with dispersion agree on the sign, and span 0.41 eV, or 27% of r²SCAN+rVV10's value. RPBE, without dispersion, has the same sign as r²SCAN+rVV10."}], "states": {"about": "All of these are r²SCAN+rVV10's, unless a key names another method. An atom's number is its place in the cell, and a bonded neighbour is any atom within about 1.3 times the sum of the covalent radii, which at a saddle can be a mere contact. Bader's charges are left out where their basins were doubtful, and on a slab with covalent bonds between like atoms, where their signs can mislead. Löwdin's are on another scale, and are too positive by the electrons that their orbitals miss, as their mean shows. A slab's gap and edges are those of the whole thin slab at its k-points, surface states and underside included, so they aren't the material's own. Those points omit Γ, so they can overstate even the slab's gap, and serve only to compare states. Where a molecule has no bound empty level, its LUMO is a state of its box. The dipole is the whole cell's, and is positive where its positive end is on top.", "each": [{"state": "the surface", "formula": "Ge₁₆Si₉₆H₃₂", "forms_relaxed_by_dft": 2, "loewdin_charges_e": {"mean of all atoms": 0.04}, "gap_eV": {"r²SCAN+rVV10": 0.88, "HSE06-D3(BJ)": 1.3}, "band_edges_from_the_vacuum_eV": {"r²SCAN+rVV10": {"highest_filled": -5.35, "lowest_empty": -4.47}, "HSE06-D3(BJ)": {"highest_filled": -5.51, "lowest_empty": -4.21}}, "dipole_e_Å": -0.07}, {"state": "GaCl in the gas", "formula": "GaCl", "bonded_neighbours_Å": {"Ga1": "Cl2 2.20", "Cl2": "Ga1 2.20"}, "loewdin_charges_e": {"Ga1": 0.37, "Cl2": -0.3, "mean of all atoms": 0.04}, "homo_lumo_gap_eV": {"r²SCAN+rVV10": 4.64, "HSE06-D3(BJ)": 5.15}}, {"state": "GaCl on the surface", "formula": "GaGe₁₆Si₉₆H₃₂Cl", "forms_relaxed_by_dft": 8, "bonded_neighbours_Å": {"Ga145": "Cl146 2.20, Ge10 2.51, Ge6 2.52, Si22 2.89", "Cl146": "Ga145 2.20"}, "loewdin_charges_e": {"Ga145": 0.32, "Cl146": -0.26, "mean of all atoms": 0.04}, "gap_eV": {"r²SCAN+rVV10": 0.87, "HSE06-D3(BJ)": 1.25}, "band_edges_from_the_vacuum_eV": {"r²SCAN+rVV10": {"highest_filled": -5.37, "lowest_empty": -4.5}, "HSE06-D3(BJ)": {"highest_filled": -5.49, "lowest_empty": -4.24}}, "dipole_e_Å": -0.14, "positions_Å": "Ge6 3.18 3.90 15.09; Ge10 3.07 7.60 14.97; Si22 3.72 5.73 13.58; Ga145 4.06 5.83 16.45; Cl146 6.10 5.31 17.06"}]}, "run_times": ["relaxations with the learned potential PET-MAD and D3(BJ) (146 atoms): 394 s on 8 vCPUs (AMD EPYC).", "r²SCAN+rVV10 relaxation in our DFT code, with the learned potential PET-MAD choosing the steps, 10 runs (144 to 146 atoms): 65 to 165 s each on 16 vCPUs (AMD EPYC, AMD EPYC 9R45, Intel Xeon).", "r²SCAN+rVV10 single point in our DFT code, with a search for lower electronic states, 10 runs (144 to 146 atoms): 93 to 279 s each on 16 vCPUs (AMD EPYC, AMD EPYC 9755, Intel Xeon).", "rev-vdW-DF2 single point in our DFT code, with a search for lower electronic states, 2 runs (144 to 146 atoms): 80 to 176 s each on 16 vCPUs (AMD EPYC, Intel Xeon).", "RPBE single point in our DFT code, with a search for lower electronic states, 2 runs (144 to 146 atoms): 84 to 99 s each on 16 vCPUs (Intel Xeon).", "HSE06-D3(BJ) single point in our DFT code, with a search for lower electronic states, 2 runs (144 to 146 atoms): 496 to 643 s each on 16 vCPUs (AMD EPYC).", "r²SCAN+rVV10 relaxation of a molecule in our DFT code, with the learned potential PET-MAD choosing the steps (2 atoms): 15 s on 8 vCPUs (AMD EPYC).", "r²SCAN+rVV10 single point of a molecule in our DFT code, with a search for lower electronic states (2 atoms): 13 s on 8 vCPUs (AMD EPYC).", "rev-vdW-DF2 single point of a molecule in our DFT code, with a search for lower electronic states (2 atoms): 8 s on 8 vCPUs (AMD EPYC).", "RPBE single point of a molecule in our DFT code, with a search for lower electronic states (2 atoms): 5 s on 8 vCPUs (AMD EPYC).", "HSE06-D3(BJ) single point of a molecule in our DFT code, with a search for lower electronic states (2 atoms): 11 s on 8 vCPUs (AMD EPYC).", "ωB97M-V single point of a molecule in our DFT code, with a search for lower electronic states (2 atoms): 25 s on 8 vCPUs (AMD EPYC)."]}